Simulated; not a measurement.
{"formula": "Cd3MnS4", "space_group": "P-43m", "property": "Bader charges", "method": {"name": "r²SCAN+rVV10, with Bader's analysis of the density", "program": "our DFT code", "known_error": "In our tests on over 100 crystals, our DFT code's and VASP's mean charges of an element differed by 0.01 e in the median, and by about 0.3 e at most, in perchlorates, where our DFT code's match a calculation with all the electrons."}, "notes": ["A Bader charge is not an oxidation state: in a salt it's usually smaller, and in an alloy it also counts how the atoms share the space.", "Our own script averages the atoms' charges, and gives any maximum of the density on a bond between two like atoms of a non-metal or metalloid to those atoms.", "The remaining notes are on the crystal's structure and ground state.", "Without a U, the gap in r²SCAN+rVV10 of a compound with moments on an open d shell can be several times too narrow.", "r²SCAN+rVV10 can choose the wrong magnetic order, or give one to a crystal that really has none."], "structure": {"cell": {"a": 5.778}, "sites": [["Cd", "3c", 0, 0.5, 0.5], ["Mn", "1a", 0, 0, 0], ["S", "4e", 0.2413, 0.2413, 0.2413]], "relaxed_in": "r²SCAN+rVV10", "starting_structure": "a calculated one, made by putting other elements into a structure from the Materials Project or the Crystallography Open Database and relaxing it with the learned potential PET-OMat"}, "values": {"mean_charges_e": {"Cd": 0.93, "Mn": 1.23, "S": -1.0}, "mean_basin_volumes_Å3": {"Cd": 20.3, "Mn": 14.3, "S": 29.4}}, "ground_state": {"method": "r²SCAN+rVV10", "program": "our DFT code", "energy_above_hull_meV_per_atom": 13, "magnetic_order": "antiferromagnetic"}, "run_times": {"this_property": ["Our DFT code, r²SCAN+rVV10 single point with Bader charges (16 atoms, 128 k-points, spin-polarised): 32 s on 16 vCPUs (Intel Xeon)."]}}